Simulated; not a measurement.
{"formula": "Na3PdIn2O6", "space_group": "C2/m", "property": "refractive index and optical absorption", "method": {"name": "r²SCAN by independent particles, moved to HSE06's gap, without excitons, local fields, phonons or spin–orbit coupling", "program": "dft", "known_error": "We have no test on magnets, and in our tests on 54 other crystals with direct gaps over 1.2 eV, it missed the refractive index measured below the gap by 3% on average."}, "notes": ["Spin–orbit coupling, which is left out, may change the gap and this spectrum.", "The onsets share the error of HSE06's gap. In our one test on a magnet of a 4d or 5d metal HSE06's gap was about 2 eV wider than the measured one, and in 44 magnetic insulators of 3d metals it missed by 0.7 eV on average.", "The remaining notes are on the crystal's structure and ground state.", "r²SCAN can choose the wrong magnetic order, or give one to a crystal that really has none."], "caution": "Some of these results are doubtful; see the notes after them.", "values": {"refractive_index_at_long_wavelengths": 2.06, "electronic_permittivity": 4.23, "refractive_index_at_589_nm": 2.2, "refractive_index_at_589_nm_by_polarisation": {"nearly perpendicular to the ab plane": 2.05, "at 17° from b": 2.24, "at 17° from a": 2.31}, "birefringence_at_long_wavelengths": 0.184, "birefringence_at_589_nm": 0.257, "abbe_number": null, "onset_of_direct_absorption_at_1_per_μm_eV": 2.16, "onset_above_band_gap_eV": 0.12, "onset_of_direct_absorption_at_10_per_μm_eV": 2.63, "direct_absorption_at_589_nm_per_μm": 0, "efficiency_of_an_ideal_solar_cell_0.5_μm_thick_by_direct_absorption_percent": 9.0}, "structure": {"cell": {"a": 5.514, "b": 9.731, "c": 5.664, "beta": 108.07}, "sites": [["Na", "2a", 0, 0, 0], ["Na", "4g", 0, 0.3376, 0], ["Pd", "2d", 0, 0.5, 0.5], ["In", "4h", 0, 0.1693, 0.5], ["O", "4i", 0.2512, 0, 0.7021], ["O", "8j", 0.2409, 0.3331, 0.7198]], "relaxed_in": "r²SCAN", "starting_structure": "a calculated one from the Alexandria database"}, "ground_state": {"method": "r²SCAN", "program": "dft", "energy_above_hull_meV_per_atom": 50, "magnetic_order": "antiferromagnetic"}, "notes_on_the_results": {"notes": ["Every transition is moved up by 1.32 eV, which makes the least direct gap 2.12 eV, as in HSE06. The band gap in HSE06 is 2.04 eV, and without phonons nothing is absorbed between the two.", "The transition across r²SCAN's least direct gap is forbidden or nearly so: its Kane energy 2|p|²/m is under 0.01 eV. No transition at that point up to 3.0 eV higher has a mean Kane energy of 1 eV.", "Some polarisation reaches 1 per μm at 2.14 eV, but from 2.35 to 2.53 eV none does, and only at 2.62 eV do they all. The first polarisation lies nearly perpendicular to the bc plane and the last at 36° from a, 52° apart. In between, the strongest absorption falls back to 0.00 per μm, at 2.44 eV.", "Up to 9 eV, the mean ε₂, smoothed by 0.1 eV, has peaks of 0.80 at 2.7 eV, 6.2 at 4.8 eV and 5.6 at 5.6 eV.", "The mean index rises by 0.1791 from 656 to 486 nm, for an Abbe number of 6.7, which doesn't count, since the crystal absorbs at or near those wavelengths.", "Sunlight (AM1.5G) offers 13.7 mA/cm² above the band gap of 2.04 eV, of which a film 500 nm thick on a mirror, with no reflection at its front, absorbs 5.7 by direct transitions. With only the radiative loss of a perfect absorber with that gap, a film's efficiency would be 9.0%. That is as uncertain as the absorption near the edge.", "The shift exceeds the gap that it corrects, so the strength of the absorption near the edge is uncertain. Where that absorption is strong, the index is uncertain too, even at long wavelengths. In a magnet one shift for all transitions is crude, and those within an ion's own shell, which colour many such crystals, are missing.", "A weaker band lies below the main absorption, and the onset at 1 per μm may be either's.", "The remaining notes are on the crystal's structure and ground state.", "Without a U, the gap in r²SCAN of a compound with moments on an open d shell can be several times too narrow."]}, "run_times": {"this_property": ["HSE06 single point with band energies (24 atoms, 30 k-points, bands at 8 k-points, spin-polarised): 37 s on 16 vCPUs (AMD EPYC).", "r²SCAN single point with independent-particle optics (24 atoms, 144 k-points, 72-point k-mesh for the optics, 183 bands, k·p interpolation between the k-points, spin-polarised): 1.8 min on 16 vCPUs (Intel Xeon).", "r²SCAN single point with independent-particle optics (24 atoms, 144 k-points, 1 k-point for the optics, 41 empty bands, spin-polarised): 80 s on 16 vCPUs (Intel Xeon).", "Together these used 61 vCPU-minutes."]}}